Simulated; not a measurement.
{"formula": "Ba3PbUS6", "space_group": "R-3c", "property": "band gap", "method": {"name": "HSE06, without phonons or spin–orbit coupling", "program": "dft", "known_error": "We have no test on such magnets, and in our tests on four magnetic dioxides of actinides HSE06 missed the measured gap by 0.3 eV on average."}, "notes": ["Whether the gap is direct is judged in the zone of the magnetic cell, which is twice as large as the crystal's primitive cell and folds its bands.", "Spin–orbit coupling, which is left out, splits a partly filled f shell, and may change this gap markedly.", "The remaining notes are on the crystal's structure and ground state.", "A partly filled 5f shell has several states in r²SCAN, and a calculation can end in one that is up to 0.1 eV per atom above the lowest, with another gap and another ranking of the magnetic orders.", "The ground state's moments on uranium are the spins alone, without the orbital moments that spin–orbit coupling brings. The real moments on uranium, and their order, may be quite different, or they may vanish.", "r²SCAN puts the filled 5f levels of uranium too high and the empty ones too low, so the real gap may be much wider than r²SCAN's.", "r²SCAN+rVV10 can choose the wrong magnetic order, or give one to a crystal that really has none."], "caution": "The crystal's structure or ground state is in some doubt; see the notes after the results.", "structure": {"cell": {"a": 12.245, "c": 14.655}, "sites": [["Ba", "18e", 0.372, 0, 0.25], ["Pb", "6a", 0, 0, 0.25], ["U", "6b", 0, 0, 0], ["S", "36f", 0.0264, 0.1902, 0.3912]], "relaxed_in": "r²SCAN+rVV10", "starting_structure": "a guess, made by putting other elements into another crystal's structure, and relaxing or resizing it with learned potentials"}, "values": {"band_gap_eV": 2.53, "gap_type": "indirect", "least_direct_gap_eV": 2.57, "band_gap_with_spin_orbit_eV": null}, "ground_state": {"method": "r²SCAN+rVV10", "program": "dft", "energy_above_hull_meV_per_atom": 0, "band_gap_eV": 0.98, "band_gap_with_spin_orbit_eV": 0.79, "magnetic_order": "antiferromagnetic"}, "notes_on_the_results": {"notes": ["HSE06 with spin–orbit coupling isn't set up here for magnets. The change that the coupling makes in r²SCAN+rVV10 would leave a gap of 2.34 eV, but what it does to this partly filled shell there needn't hold in HSE06.", "The remaining notes are on the crystal's structure and ground state.", "The ground state's band edges weren't searched for again with spin–orbit coupling, so its gap with that may be too wide."]}, "run_times": {"this_property": ["HSE06 single point with band energies, 2 runs (44 atoms, 4 k-points, bands at 8 k-points, spin-polarised): 34 to 93 min each on 32 vCPUs (Intel Xeon).", "PBEsol+U single point, 2 runs (44 atoms, 2 k-points, spin-polarised): 46 s to 2.7 min each on 4 vCPUs (Intel Xeon).", "PBEsol+U search for the lowest filling of the orbitals (44 atoms, 2 k-points, spin-polarised, light settings): 12 min on 4 vCPUs (Intel Xeon).", "Together these used 69 vCPU-hours."]}}